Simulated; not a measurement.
{"formula": "AlVO3", "space_group": "Pnma", "property": "electronic permittivity and Born charges", "method": {"name": "HSE06 perturbation theory, with the ions held, on the structure from r²SCAN+U (U = 1 eV on V), in its magnetic order", "program": "dft", "known_error": "In our tests of HSE06 on 15 magnetic insulators, beside four in which it gave no value or didn't finish, the electronic permittivity was typically 6% from the measured one, and no crystal's mean error was much over 10%, except in two compounds of Eu, whose values were 20 and 51% too high."}, "notes": ["The indices and the reflectance, at normal incidence, hold well below the gap and above the vibrations, and the polarisability is by Clausius and Mossotti's relation. A single permittivity is a mean over directions, and the single index and the reflectance follow from the mean electronic permittivity. The principal indices are listed lowest first, and the birefringence is their spread.", "Tensors have x along a and y in the plane of a and b, and a Born tensor is that of the atom at its site's listed position, with a row for each direction of the field. An element's sites are numbered in the structure's order.", "The structure's stability wasn't tested in HSE06.", "The remaining notes are on the crystal's structure and ground state.", "In our tests on oxides, the gap in r²SCAN with a U missed measured ones by 0.5 eV on average, and was about as often too wide as too narrow.", "r²SCAN+U can choose the wrong magnetic order, or give one to a crystal that really has none."], "values": {"electronic_permittivity": 4.6, "refractive_index": 2.14, "principal_refractive_indices": [2.084, 2.128, 2.219], "birefringence": 0.136, "reflectance_below_the_gap": 0.132, "electronic_polarisability_Å3_per_formula_unit": 5.78, "electronic_permittivity_tensor": [[4.53, 0, 0], [0, 4.93, 0], [0, 0, 4.34]], "born_charges_e": [{"site": "Al", "mean": 3.07, "tensor": [[3.22, -0.14, -0.55], [-0.04, 2.84, -0.23], [0.18, 0.21, 3.15]]}, {"site": "V", "mean": 3.63, "tensor": [[3.46, 0, 0.03], [0, 4.25, 0], [-0.37, 0, 3.18]]}, {"site": "O1", "mean": -2.16, "tensor": [[-2.24, 0, 0.29], [0, -2.09, 0], [0.5, 0, -2.15]]}, {"site": "O2", "mean": -2.27, "tensor": [[-2.22, 0.13, 0.05], [0.19, -2.51, 0.03], [0.11, -0.09, -2.09]]}]}, "structure": {"cell": {"a": 5.159, "b": 6.901, "c": 4.992}, "sites": [["Al", "4a", 0, 0, 0], ["V", "4c", 0.0578, 0.25, 0.4908], ["O", "4c", 0.4349, 0.25, 0.3864], ["O", "8d", 0.1733, 0.5548, 0.3329]], "relaxed_in": "r²SCAN+U (U = 1 eV on V)", "starting_structure": "a calculated one from the Open Quantum Materials Database"}, "ground_state": {"method": "r²SCAN+U", "program": "dft", "energy_above_hull_meV_per_atom": 88, "magnetic_order": "ferromagnetic"}, "notes_on_the_results": {"notes": ["The remaining notes are on the crystal's structure and ground state.", "Another structure of this formula, one from the Materials Project in space group R-3, lies 65 meV per atom below the crystal.", "The gap depends on the magnetic order: on the k-points of the final runs in r²SCAN+U, an order with opposed spins at +5.8 meV per V has a gap about 0.3 eV wider than the given order's."]}, "run_times": {"this_property": ["HSE06 single point (20 atoms, 24 k-points, spin-polarised): 90 s on 16 vCPUs (Intel Xeon).", "HSE06 DFPT permittivity and Born charges with their ground state (20 atoms, 24 k-points, further k-points of its own for the field's response, spin-polarised): 5.5 min on 16 vCPUs (Intel Xeon).", "Together these used 1.9 vCPU-hours."]}}